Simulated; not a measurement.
{"formula": "CsNaB2Br8", "space_group": "P-3", "property": "relaxed structure and formation energy", "method": {"name": "r²SCAN+rVV10", "program": "dft"}, "notes": ["The hull is built from a list of measured and predicted phases of these elements, in the same method. Most of those were relaxed by a learned potential and then loosely by DFT, which in a few left the potential's cell as it was.", "A label such as Br1 counts that element's sites, in the structure's order.", "Our list of phases has no other structure of this formula, so none was compared.", "The gap of a halide in r²SCAN+rVV10 is typically 25 to 35% too narrow, by our tests."], "values": {"formation_energy_eV_per_atom": -1.042, "energy_above_hull_meV_per_atom": 5, "cohesive_energy_eV_per_atom": 3.24, "band_gap_eV": 5.17, "gap_is_direct": false, "least_direct_gap_eV": 5.24, "density_g_per_cm3": 3.92, "volume_Å3_per_atom": 28.81, "magnetic_order": "none", "dimensions_of_bonding": 3, "is_polar": false, "nearest_neighbours_Å": {"B–Br": 2.02, "Na–Br": 2.98, "Cs–Br": 3.75}, "neighbours": {"Cs": "12 Br (6 at 3.75 and 6 at 3.83 Å) [CsBr₁₂ cuboctahedron]", "Na": "6 Br at 2.98 Å [NaBr₆ octahedron]", "B": "4 Br (1 at 2.02 and 3 at 2.03 Å)", "Br1": "1 B at 2.02 Å and 3 Cs at 3.75 Å", "Br2": "1 B at 2.03 Å, 1 Na at 2.98 Å and 1 Cs at 3.83 Å"}, "lowest_mixture_of_other_formulas": [{"formula": "CsBBr4", "space_group": "P2_1/c", "share_of_atoms": 0.5, "formation_energy_eV_per_atom": -1.124, "structure_is_by_analogy": true}, {"formula": "BBr3", "space_group": "P6_3/m", "share_of_atoms": 0.333, "formation_energy_eV_per_atom": -0.555, "structure_is_from": "the Materials Project"}, {"formula": "NaBr", "space_group": "Fm-3m", "share_of_atoms": 0.167, "formation_energy_eV_per_atom": -1.8, "structure_is_from": "the Materials Project"}], "energy_above_that_mixture_meV_per_atom": 5}, "structure": {"cell": {"a": 6.465, "c": 9.554}, "sites": [["Cs", "1a", 0, 0, 0], ["Na", "1b", 0, 0, 0.5], ["B", "2d", "1/3", "2/3", 0.2449], ["Br", "2d", "1/3", "2/3", 0.0338], ["Br", "6g", 0.0249, 0.3814, 0.3134]], "relaxed_in": "r²SCAN+rVV10", "before_relaxation": {"source": "a calculated one from the Alexandria database", "space_group": "P-3", "cell": {"a": 6.635, "c": 10.397}, "sites": [["Cs", "1a", 0, 0, 0], ["Na", "1b", 0, 0, 0.5], ["B", "2d", "1/3", "2/3", 0.2542], ["Br", "2d", "1/3", "2/3", 0.0581], ["Br", "6g", 0.0354, 0.3824, 0.3158]]}}, "notes_on_the_results": {"notes": ["DFT reaches this structure both by itself and after a learned potential has taken the relaxation's first steps. No distortion of lower symmetry was looked for, except any that an order of spins or orbitals brings, so the crystal may be unstable against one.", "Through its 6 Br, Na shares corners with 6 B. Through its 4 Br, B shares corners with 3 Na. That count leaves out Cs.", "The formation energy is relative to bcc Cs, bcc Na, α-rhombohedral B and solid Br₂.", "No moments survive from a start with parallel spins.", "The band gap is indirect, from Γ to a point near k = (0.64, −0.28, 0.39). The least direct gap lies at Γ. Here k is in the reciprocal axes of the conventional cell."], "on_the_method": {"known_error": "On compounds with a large volume per atom in our tests, it missed measured formation enthalpies by 0.06 eV per atom and volumes by 1.7% on average. Its competing phases and elements may have used any of our builds. Put on one zero, their energies agreed within 0.13 meV per atom in nine of ten, but about one magnetic run in fifty ended in another state."}}, "run_times": {"relaxation_and_ground_state": ["The learned potential PET-MAD, first guess at the structure, which DFT may not use (12 atoms): 9 s on 4 vCPUs (Intel Xeon).", "r²SCAN+rVV10 single point, 2 runs (12 atoms, 24 k-points, spin-polarised): 13 to 14 s each on 4 vCPUs (Intel Xeon).", "r²SCAN+rVV10 single point (12 atoms, 150 k-points): 3 s on 16 vCPUs (AMD EPYC).", "r²SCAN+rVV10 relaxation, 3 runs (12 atoms): from 8 s (18 k-points, 2 steps) to 16 s (24 k-points, 6 steps) on 4 vCPUs (Intel Xeon), summing to 38 s.", "r²SCAN+rVV10 single point with band energies (12 atoms, 24 k-points, bands at 39 k-points): 8 s on 16 vCPUs (Intel Xeon).", "r²SCAN+rVV10 single point with band energies, 2 runs (12 atoms, 24 k-points): 10 s (bands at 18 k-points) and 12 s (bands at 30 k-points) on 4 vCPUs (Intel Xeon).", "Together these used 9.3 vCPU-minutes."]}}